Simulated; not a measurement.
{"formula": "UMn2", "space_group": "Fd-3m", "property": "Bader charges", "method": {"name": "r²SCAN, with Bader's analysis of the density", "program": "our DFT code", "known_error": "In our tests on over 100 crystals, our DFT code's and VASP's mean charges of an element differed by 0.01 e in the median, and by about 0.3 e at most, in perchlorates, where our DFT code's match a calculation with all the electrons."}, "notes": ["A Bader charge is not an oxidation state: in a salt it's usually smaller, and in an alloy it also counts how the atoms share the space.", "Our own script averages the atoms' charges, and gives any maximum of the density on a bond between two like atoms of a non-metal or metalloid to those atoms.", "Electrons between the atoms, as in an electride, count as an atom's unless the density has a maximum there.", "The values leave out spin–orbit coupling.", "The remaining notes are on the crystal's structure and ground state.", "A partly filled 5f shell has several states in r²SCAN, and a calculation can end in one that is up to 0.1 eV per atom above the lowest, with another gap and another ranking of the magnetic orders. In our tests, r²SCAN's volumes for metals with moments on uranium ran from 4% too small to 7% too large.", "DFT can miss strong correlation in the 5f bands of uranium, so the real states at the Fermi level may be quite different.", "r²SCAN can give a metal moments that are too large, or that the real one lacks, and can choose the wrong order.", "r²SCAN's large moments on Mn made several metals' volumes over 5% too large in our tests."], "caution": "The crystal's structure or ground state is in some doubt; see the notes after the results.", "values": {"mean_charges_e": {"U": 0.51, "Mn": -0.25}, "mean_basin_volumes_Å3": {"U": 21.4, "Mn": 13.7}}, "structure": {"origin_choice": 2, "cell": {"a": 7.31}, "sites": [["U", "8a", 0.125, 0.125, 0.125], ["Mn", "16d", 0.5, 0.5, 0.5]], "relaxed_in": "r²SCAN", "starting_structure": "a measured one from the Crystallography Open Database"}, "ground_state": {"method": "r²SCAN", "program": "our DFT code", "energy_above_hull_meV_per_atom": 121, "magnetic_order": "ferrimagnetic"}, "notes_on_the_results": {"notes": ["The remaining notes are on the crystal's structure and ground state.", "Its volume ends 8% larger than in the measured structure from which it began, which is beyond the usual error.", "The crystal's relaxation began in space group Imma with 6 atoms in the primitive cell, and ended within 0.03 Å of the higher symmetry of space group Fd-3m.", "The ground state's moments on uranium are the spins alone, without the orbital moments that spin–orbit coupling brings. The real moments on uranium, and their order, may be quite different, and in many such metals they vanish."]}, "run_times": {"this_property": ["Our DFT code, r²SCAN single point with Bader charges (6 atoms, 1,024 k-points, spin-polarised): 33 s on 4 vCPUs (AMD EPYC)."]}}